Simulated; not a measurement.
{"formula": "Mg3NiCl8", "space_group": "R-3m", "property": "effective masses", "method": {"name": "r²SCAN+U+rVV10 without spin–orbit coupling or phonons, as the bare bands' conductivity masses, averaged over each edge's carriers at 300 K", "program": "The DFT code and BoltzTraP2 26.3.1"}, "notes": ["A carrier's mass is the harmonic mean over directions.", "The distance to the next band is the least at one k-point, among the states within 0.1 eV of the edge.", "The masses are averaged over magnetic domains.", "The moments are held in their order, which a real crystal may have lost at 300 K. Another order, even of nearly the same energy, can halve or double a heavy mass.", "These masses can depend strongly on the U, and with the same U two codes differed by a quarter in one of our tests. Real carriers in such a crystal may hop as small polarons, which are left out.", "The remaining notes are on the crystal's structure and ground state.", "In our tests on five chlorides and bromides, the gap in r²SCAN with a U was up to 1.5 eV too narrow.", "r²SCAN+U+rVV10 can choose the wrong magnetic order, or give one to a crystal that really has none."], "caution": "Some of these results are doubtful; see the notes after them.", "values": {"electron_mass_mₑ": 5.0, "electron_masses_by_direction_mₑ": {"in the ab plane": 4.4, "along c": 6.7}, "electron_density_of_states_mass_mₑ": 5.3, "effective_density_of_conduction_states_at_300_K_per_cm3": 3e+20, "distance_to_the_next_conduction_band_of_its_spin_eV": 0.04, "hole_mass_mₑ": 2.3, "hole_masses_by_direction_mₑ": {"in the ab plane": 2.2, "along c": 2.3}, "hole_density_of_states_mass_mₑ": 3.2, "effective_density_of_valence_states_at_300_K_per_cm3": 1.4e+20, "distance_to_the_next_valence_band_of_its_spin_eV": 0.15}, "structure": {"cell": {"a": 7.163, "c": 17.475}, "sites": [["Mg", "9d", 0.5, 0, 0.5], ["Ni", "3b", 0, 0, 0.5], ["Cl", "6c", 0, 0, 0.2452], ["Cl", "18h", 0.1625, 0.8375, 0.5777]], "relaxed_in": "r²SCAN+U+rVV10 (U = 2.4 eV on Ni)", "starting_structure": "a calculated one from the Alexandria database"}, "ground_state": {"method": "r²SCAN+U+rVV10", "program": "dft", "energy_above_hull_meV_per_atom": 6, "magnetic_order": "antiferromagnetic"}, "notes_on_the_results": {"notes": ["The magnetic cell is twice as large as the crystal's primitive cell. That folds the bands, so the next band can be the same one, brought from another wavevector.", "The remaining notes are on the crystal's structure and ground state.", "The crystal's relaxation began in space group C2/m with 12 atoms in the primitive cell, and ended within 0.03 Å of the higher symmetry of space group R-3m."], "on_the_method": {"known_error": "We have no test on magnets or on bands as narrow as its electrons', whose masses depend strongly on the functional and the U, and whose real carriers often hop as small polarons."}}, "run_times": {"this_property": ["r²SCAN+U+rVV10 single point with band energies, 5 runs (24 atoms, 72 k-points, spin-polarised): from 14 s (bands at 33 k-points) to 2.0 min (bands at 320 k-points) on 16 vCPUs, summing to 6.6 min.", "BoltzTraP2, band interpolation and Boltzmann transport (24 atoms, 12 bands, 485 irreducible k-points): 3 s on 4 vCPUs (AMD EPYC).", "Together these used 1.8 vCPU-hours."]}}